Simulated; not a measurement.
{"material": "Ge/Al₀.₁₈₇₅Ga₀.₈₁₂₅As₀.₈₇₅P₀.₁₂₅ on Ge(110)", "family": "junctions between semiconductors of different families", "design": {"substrate": "Ge", "face": "110", "first": "Ge", "second": "Al0.1875Ga0.8125As0.875P0.125"}, "junction": "Ge/Al₀.₁₈₇₅Ga₀.₈₁₂₅As₀.₈₇₅P₀.₁₂₅ on Ge(110)", "substrate": "Ge", "face": "110", "method": "VASP. Each layer is strained to the substrate's lattice and relaxed in r²SCAN+rVV10. Its band edges are HSE06's, plus the shift that spin–orbit coupling gives the valence edge in r²SCAN. A superlattice of the two, relaxed in r²SCAN, lines them up. An alloy's conduction edge is the centre of its lowest unfolded valley. Its valence edge comes from the centre of its cell's three top levels, split again by the standard three-band formula, with its parents' calculated splitting under this strain and the cell's own strength of spin–orbit coupling.", "check_against_measurements": {"summary": "Against 14 measured junctions between families, the barrier for holes missed by 0.38 eV on average and by up to 0.75. Ten have germanium or its tin alloy as one side, six of them from one laboratory, and all ten steps came out too large in size. Only two join a III–V to a II–VI, and both came out about 0.2 eV too small. The other two, with silicon and copper chloride, came out 0.6 eV too small, and silicon-rich layers were left out of these rules after that was seen. Ten were measured on (001), where the offset depends on the interface's make-up, and all were calculated on (110). Barriers for electrons missed by 0.34 on average, their changes were no better than predicting none, and the gaps weren't scored.", "properties": {"barrier for holes": {"bar": "missed, with values 0.38 eV off on average against a bar of 0.34, though its error in a change is 0.17 where predicting no change has 0.49", "least_change_taken_as_resolved": "0.65 eV"}}, "failed": {"barrier for electrons": "an error in a change of 0.34 eV, against a bar of 0.17 and 0.33 for predicting no change"}}, "limits": "The atoms are at rest and the interfaces abrupt. Each layer is taken as coherent and uniform, whether or not it could be grown so. This method's gaps are mostly too small, by up to about 0.3 eV in cubic III–V compounds, 0.5 in cubic II–VI ones and 0.9 in ZnO, so it can close a narrow gap that is really open. Real interfaces between families mix and dope each other, which is left out. Against the centre of the top levels in cells of 256 atoms, in r²SCAN without spin–orbit coupling, an alloy's valence edge was mostly within 0.04 eV, but up to 0.12 too low in alloys of very unlike anions, whose highest, partly localised level lay up to 0.18 above it. The small cell also mixes the valleys, so the conduction edge can lie 0.3 eV above the cell's lowest level, and is then uncertain by about 0.1.", "definition": "A barrier is the step in energy that a carrier meets in passing from the first layer into the second, as the mean of the superlattice's two interfaces. For electrons it is the second layer's conduction edge less the first's, and for holes the first layer's valence edge less the second's.", "barriers_eV": {"HSE06": {"electrons": 0.16, "holes": 0.731}, "HSE06 with spin–orbit coupling": {"electrons": 0.16, "holes": 0.742}}, "alignment_as_calculated": "of type I, with both carriers in the first layer, though its smaller barrier is near enough to zero for the method's error to change the type", "first_layer": {"material": "Ge", "cell": "four atoms", "unstrained_a_by_Vegards_law_A": 5.65, "mean_strain_in_plane_percent": 0.0, "strain_along_growth_axis_percent": -0.0, "mean_tensile_stress_in_plane_GPa": -0.1, "mean_bond_lengths_A": {"Ge–Ge": 2.447}, "band_gap_eV": {"HSE06": 0.812, "HSE06 with spin–orbit coupling": 0.716}, "HSE06_valleys_above_conduction_edge_eV": {"L": [-0.0, -0.0, 0.0, 0.0], "Γ": [0.09], "Δ": [0.24, 0.24, 0.24], "X": [0.44, 0.44, 0.44]}, "r2SCAN_splitting_of_top_two_valence_bands_eV": 0.0, "structure_before_relaxing": {"cell_A": [[3.995, 0.0, 0.0], [0.0, 5.65, 0.0], [0.0, 0.0, 3.995]], "symbols": ["Ge", "Ge", "Ge", "Ge"], "positions_A": [[0.0, 0.0, 0.999], [0.0, 1.412, 2.996], [1.998, 2.825, 2.996], [1.998, 4.238, 0.999]]}, "structure_after_relaxing": {"cell_A": [[3.995, 0.0, 0.0], [0.0, 5.65, 0.0], [0.0, 0.0, 3.995]], "symbols": ["Ge", "Ge", "Ge", "Ge"], "positions_A": [[0.0, 0.0, 0.999], [0.0, 1.412, 2.996], [1.998, 2.825, 2.996], [1.998, 4.238, 0.999]]}}, "second_layer": {"material": "Al0.1875Ga0.8125As0.875P0.125", "cell": "one special quasirandom structure of 32 atoms", "unstrained_a_by_Vegards_law_A": 5.627, "mean_strain_in_plane_percent": 0.41, "strain_along_growth_axis_percent": -0.19, "mean_tensile_stress_in_plane_GPa": 0.7, "mean_bond_lengths_A": {"Al–As": 2.449, "Al–P": 2.38, "Ga–As": 2.45, "Ga–P": 2.388}, "band_gap_eV": {"HSE06": 1.703, "HSE06 with spin–orbit coupling": 1.618}, "HSE06_valleys_above_conduction_edge_eV": {"Γ": [0.0], "L": [0.22, 0.21, 0.28, 0.27], "Δ": [0.33, 0.33, 0.35], "X": [0.34, 0.33, 0.34]}, "splitting_of_top_two_valence_bands_from_its_parents_under_this_strain_eV": 0.031, "small_cells_own_highest_level_above_the_valence_edge_eV": 0.003, "structure_before_relaxing": {"cell_A": [[7.99, 0.0, 0.0], [0.0, 11.3, 0.0], [0.0, 0.0, 7.938]], "symbols": ["Al", "As", "Al", "As", "Ga", "As", "Ga", "As", "Ga", "As", "Al", "As", "Ga", "As", "Ga", "P", "Ga", "As", "Ga", "As", "Ga", "As", "Ga", "As", "Ga", "As", "Ga", "As", "Ga", "P", "Ga", "As"], "positions_A": [[0.0, 0.0, 0.992], [0.0, 1.412, 2.977], [1.998, 2.825, 2.977], [1.998, 4.238, 0.992], [0.0, 0.0, 4.961], [0.0, 1.412, 6.946], [1.998, 2.825, 6.946], [1.998, 4.238, 4.961], [0.0, 5.65, 0.992], [0.0, 7.062, 2.977], [1.998, 8.475, 2.977], [1.998, 9.888, 0.992], [0.0, 5.65, 4.961], [0.0, 7.062, 6.946], [1.998, 8.475, 6.946], [1.998, 9.888, 4.961], [3.995, 0.0, 0.992], [3.995, 1.412, 2.977], [5.993, 2.825, 2.977], [5.993, 4.238, 0.992], [3.995, 0.0, 4.961], [3.995, 1.412, 6.946], [5.993, 2.825, 6.946], [5.993, 4.238, 4.961], [3.995, 5.65, 0.992], [3.995, 7.062, 2.977], [5.993, 8.475, 2.977], [5.993, 9.888, 0.992], [3.995, 5.65, 4.961], [3.995, 7.062, 6.946], [5.993, 8.475, 6.946], [5.993, 9.888, 4.961]]}, "structure_after_relaxing": {"cell_A": [[7.99, 0.0, 0.0], [0.0, 11.3, 0.0], [0.0, 0.0, 7.943]], "symbols": ["Al", "As", "Al", "As", "Ga", "As", "Ga", "As", "Ga", "As", "Al", "As", "Ga", "As", "Ga", "P", "Ga", "As", "Ga", "As", "Ga", "As", "Ga", "As", "Ga", "As", "Ga", "As", "Ga", "P", "Ga", "As"], "positions_A": [[0.002, -0.015, 0.986], [0.008, 1.401, 2.986], [2.003, 2.833, 2.98], [2.006, 4.253, 0.988], [0.042, -0.047, 4.975], [0.007, 1.405, 6.946], [1.998, 2.828, 6.948], [2.008, 4.254, 4.969], [0.005, 5.66, 0.988], [0.011, 7.078, 2.985], [2.003, 8.512, 3.026], [2.004, 9.874, 0.986], [-0.002, 5.649, 4.968], [0.005, 7.081, 6.942], [2.043, 8.472, 6.907], [2.006, 9.878, 4.974], [3.995, -0.006, 0.991], [3.986, 1.402, 2.987], [5.985, 2.821, 2.987], [5.985, 4.25, 0.984], [3.954, -0.039, 4.967], [3.989, 1.405, 6.942], [5.993, 2.814, 6.941], [5.984, 4.252, 4.972], [3.99, 5.696, 0.947], [3.985, 7.074, 2.986], [5.989, 8.468, 2.98], [5.987, 9.875, 0.982], [3.997, 5.687, 5.008], [3.988, 7.075, 6.941], [5.944, 8.434, 6.946], [5.985, 9.878, 4.972]]}}, "superlattice_before_relaxing": {"cell_A": [[7.99, 0.0, 0.0], [0.0, 11.3, 0.0], [0.0, 0.0, 31.866]], "symbols": ["Ge", "Ge", "Ge", "Ge", "Ge", "Ge", "Ge", "Ge", "Ge", "Ge", "Ge", "Ge", "Ge", "Ge", "Ge", "Ge", "Ge", "Ge", "Ge", "Ge", "Ge", "Ge", "Ge", "Ge", "Ge", "Ge", "Ge", "Ge", "Ge", "Ge", "Ge", "Ge", "Ge", "Ge", "Ge", "Ge", "Ge", "Ge", "Ge", "Ge", "Ge", "Ge", "Ge", "Ge", "Ge", "Ge", "Ge", "Ge", "Ge", "Ge", "Ge", "Ge", "Ge", "Ge", "Ge", "Ge", "Ge", "Ge", "Ge", "Ge", "Ge", "Ge", "Ge", "Ge", "Al", "As", "Al", "As", "Ga", "As", "Ga", "As", "Ga", "As", "Al", "As", "Ga", "As", "Ga", "P", "Ga", "As", "Ga", "As", "Ga", "As", "Ga", "As", "Ga", "As", "Ga", "As", "Ga", "P", "Ga", "As", "Al", "As", "Al", "As", "Ga", "As", "Ga", "As", "Ga", "As", "Al", "As", "Ga", "As", "Ga", "P", "Ga", "As", "Ga", "As", "Ga", "As", "Ga", "As", "Ga", "As", "Ga", "As", "Ga", "P", "Ga", "As"], "positions_A": [[7.99, 0.0, 0.999], [7.99, 1.412, 2.996], [1.998, 2.825, 2.996], [1.998, 4.238, 0.999], [7.99, 0.0, 4.994], [7.99, 1.412, 6.992], [1.998, 2.825, 6.992], [1.998, 4.238, 4.994], [7.99, 0.0, 8.989], [7.99, 1.412, 10.987], [1.998, 2.825, 10.987], [1.998, 4.238, 8.989], [7.99, 0.0, 12.984], [7.99, 1.412, 14.982], [1.998, 2.825, 14.982], [1.998, 4.238, 12.984], [7.99, 5.65, 0.999], [7.99, 7.062, 2.996], [1.998, 8.475, 2.996], [1.998, 9.888, 0.999], [7.99, 5.65, 4.994], [7.99, 7.062, 6.992], [1.998, 8.475, 6.992], [1.998, 9.888, 4.994], [7.99, 5.65, 8.989], [7.99, 7.062, 10.987], [1.998, 8.475, 10.987], [1.998, 9.888, 8.989], [7.99, 5.65, 12.984], [7.99, 7.062, 14.982], [1.998, 8.475, 14.982], [1.998, 9.888, 12.984], [3.995, 0.0, 0.999], [3.995, 1.412, 2.996], [5.993, 2.825, 2.996], [5.993, 4.238, 0.999], [3.995, 0.0, 4.994], [3.995, 1.412, 6.992], [5.993, 2.825, 6.992], [5.993, 4.238, 4.994], [3.995, 0.0, 8.989], [3.995, 1.412, 10.987], [5.993, 2.825, 10.987], [5.993, 4.238, 8.989], [3.995, 0.0, 12.984], [3.995, 1.412, 14.982], [5.993, 2.825, 14.982], [5.993, 4.238, 12.984], [3.995, 5.65, 0.999], [3.995, 7.062, 2.996], [5.993, 8.475, 2.996], [5.993, 9.888, 0.999], [3.995, 5.65, 4.994], [3.995, 7.062, 6.992], [5.993, 8.475, 6.992], [5.993, 9.888, 4.994], [3.995, 5.65, 8.989], [3.995, 7.062, 10.987], [5.993, 8.475, 10.987], [5.993, 9.888, 8.989], [3.995, 5.65, 12.984], [3.995, 7.062, 14.982], [5.993, 8.475, 14.982], [5.993, 9.888, 12.984], [0.002, 11.285, 16.966], [0.008, 1.401, 18.966], [2.003, 2.833, 18.961], [2.006, 4.253, 16.969], [0.042, 11.253, 20.956], [0.007, 1.405, 22.926], [1.998, 2.828, 22.929], [2.008, 4.254, 20.95], [0.005, 5.66, 16.969], [0.011, 7.078, 18.966], [2.003, 8.512, 19.006], [2.004, 9.874, 16.966], [7.989, 5.649, 20.948], [0.005, 7.081, 22.923], [2.043, 8.472, 22.887], [2.006, 9.878, 20.955], [3.995, 11.294, 16.972], [3.986, 1.402, 18.967], [5.985, 2.821, 18.967], [5.985, 4.25, 16.965], [3.954, 11.261, 20.947], [3.989, 1.405, 22.923], [5.993, 2.814, 22.922], [5.984, 4.252, 20.952], [3.99, 5.696, 16.927], [3.985, 7.074, 18.966], [5.989, 8.468, 18.961], [5.987, 9.875, 16.963], [3.997, 5.687, 20.989], [3.988, 7.075, 22.921], [5.944, 8.434, 22.926], [5.985, 9.878, 20.953], [0.002, 11.285, 24.909], [0.008, 1.401, 26.909], [2.003, 2.833, 26.904], [2.006, 4.253, 24.912], [0.042, 11.253, 28.899], [0.007, 1.405, 30.869], [1.998, 2.828, 30.872], [2.008, 4.254, 28.893], [0.005, 5.66, 24.912], [0.011, 7.078, 26.909], [2.003, 8.512, 26.949], [2.004, 9.874, 24.909], [7.989, 5.649, 28.891], [0.005, 7.081, 30.866], [2.043, 8.472, 30.83], [2.006, 9.878, 28.898], [3.995, 11.294, 24.915], [3.986, 1.402, 26.91], [5.985, 2.821, 26.91], [5.985, 4.25, 24.908], [3.954, 11.261, 28.89], [3.989, 1.405, 30.866], [5.993, 2.814, 30.864], [5.984, 4.252, 28.895], [3.99, 5.696, 24.87], [3.985, 7.074, 26.909], [5.989, 8.468, 26.904], [5.987, 9.875, 24.906], [3.997, 5.687, 28.932], [3.988, 7.075, 30.864], [5.944, 8.434, 30.869], [5.985, 9.878, 28.896]]}, "superlattice_after_relaxing": {"cell_A": [[7.99, 0.0, 0.0], [0.0, 11.3, 0.0], [0.0, 0.0, 31.866]], "symbols": ["Ge", "Ge", "Ge", "Ge", "Ge", "Ge", "Ge", "Ge", "Ge", "Ge", "Ge", "Ge", "Ge", "Ge", "Ge", "Ge", "Ge", "Ge", "Ge", "Ge", "Ge", "Ge", "Ge", "Ge", "Ge", "Ge", "Ge", "Ge", "Ge", "Ge", "Ge", "Ge", "Ge", "Ge", "Ge", "Ge", "Ge", "Ge", "Ge", "Ge", "Ge", "Ge", "Ge", "Ge", "Ge", "Ge", "Ge", "Ge", "Ge", "Ge", "Ge", "Ge", "Ge", "Ge", "Ge", "Ge", "Ge", "Ge", "Ge", "Ge", "Ge", "Ge", "Ge", "Ge", "Al", "As", "Al", "As", "Ga", "As", "Ga", "As", "Ga", "As", "Al", "As", "Ga", "As", "Ga", "P", "Ga", "As", "Ga", "As", "Ga", "As", "Ga", "As", "Ga", "As", "Ga", "As", "Ga", "P", "Ga", "As", "Al", "As", "Al", "As", "Ga", "As", "Ga", "As", "Ga", "As", "Al", "As", "Ga", "As", "Ga", "P", "Ga", "As", "Ga", "As", "Ga", "As", "Ga", "As", "Ga", "As", "Ga", "As", "Ga", "P", "Ga", "As"], "positions_A": [[7.991, -0.001, 1.018], [7.989, 1.5, 2.965], [2.0, 2.918, 2.989], [2.003, 4.277, 0.96], [7.989, 0.084, 4.97], [7.99, 1.491, 6.973], [1.997, 2.903, 6.99], [1.996, 4.312, 4.993], [7.989, 0.079, 8.972], [7.99, 1.491, 10.969], [1.997, 2.905, 10.988], [1.997, 4.316, 8.988], [7.989, 0.099, 12.975], [7.987, 1.442, 15.014], [1.993, 2.852, 14.936], [1.998, 4.329, 12.984], [7.993, 5.679, 1.019], [7.989, 7.147, 2.982], [1.997, 8.558, 2.986], [2.009, 9.899, 0.947], [7.99, 5.726, 4.977], [7.99, 7.14, 6.975], [1.997, 8.555, 6.984], [1.996, 9.967, 4.985], [7.99, 5.729, 8.974], [7.99, 7.143, 10.97], [1.996, 8.557, 10.993], [1.997, 9.965, 8.987], [7.99, 5.741, 12.97], [7.987, 7.088, 15.005], [1.996, 8.497, 14.952], [1.995, 9.979, 12.994], [3.995, 0.02, 1.037], [3.996, 1.505, 2.984], [5.99, 2.923, 2.983], [5.987, 4.276, 0.945], [3.995, 0.08, 4.977], [3.994, 1.49, 6.977], [5.992, 2.903, 6.989], [5.994, 4.313, 4.991], [3.994, 0.078, 8.975], [3.994, 1.49, 10.971], [5.992, 2.905, 10.99], [5.992, 4.316, 8.988], [3.995, 0.091, 12.973], [3.997, 1.449, 15.001], [5.996, 2.858, 14.945], [5.991, 4.331, 12.987], [3.992, 5.711, 0.967], [3.996, 7.15, 2.962], [5.993, 8.562, 3.0], [5.982, 9.898, 0.963], [3.994, 5.724, 4.961], [3.994, 7.14, 6.964], [5.992, 8.554, 6.989], [5.993, 9.968, 4.994], [3.994, 5.731, 8.969], [3.994, 7.144, 10.969], [5.993, 8.556, 10.989], [5.992, 9.965, 8.988], [3.994, 5.743, 12.971], [3.997, 7.089, 15.009], [5.992, 8.501, 14.94], [5.994, 9.98, 12.985], [0.001, 11.264, 16.977], [0.011, 1.319, 19.011], [2.001, 2.742, 18.973], [1.997, 4.193, 16.993], [0.045, 11.171, 20.988], [0.008, 1.331, 22.947], [1.998, 2.755, 22.932], [2.009, 4.182, 20.951], [0.002, 5.63, 16.953], [0.014, 6.997, 18.987], [2.003, 8.427, 19.027], [2.002, 9.844, 17.012], [7.989, 5.575, 20.967], [0.004, 7.006, 22.939], [2.044, 8.395, 22.897], [2.007, 9.801, 20.968], [3.996, 11.281, 16.941], [3.984, 1.317, 18.989], [5.987, 2.725, 18.988], [5.993, 4.192, 17.01], [3.952, 11.183, 20.967], [3.988, 1.33, 22.938], [5.993, 2.738, 22.927], [5.984, 4.178, 20.959], [3.993, 5.631, 16.964], [3.984, 6.994, 19.007], [5.99, 8.38, 18.969], [5.989, 9.843, 16.993], [3.998, 5.614, 21.021], [3.988, 7.002, 22.946], [5.943, 8.361, 22.932], [5.985, 9.802, 20.956], [0.003, 11.21, 24.925], [0.009, 1.327, 26.923], [2.003, 2.756, 26.9], [2.006, 4.179, 24.912], [0.046, 11.159, 28.901], [0.009, 1.353, 30.847], [1.998, 2.796, 30.904], [2.009, 4.171, 28.884], [0.005, 5.585, 24.925], [0.012, 7.002, 26.922], [2.004, 8.431, 26.939], [2.003, 9.8, 24.911], [7.99, 5.562, 28.899], [0.007, 7.041, 30.849], [2.052, 8.449, 30.849], [2.008, 9.795, 28.876], [3.995, 11.218, 24.928], [3.986, 1.329, 26.922], [5.986, 2.744, 26.906], [5.986, 4.175, 24.908], [3.954, 11.171, 28.892], [3.988, 1.355, 30.85], [5.993, 2.78, 30.892], [5.985, 4.167, 28.886], [3.991, 5.619, 24.884], [3.986, 6.999, 26.92], [5.99, 8.39, 26.901], [5.989, 9.802, 24.908], [3.998, 5.602, 28.936], [3.988, 7.024, 30.849], [5.938, 8.406, 30.903], [5.987, 9.793, 28.888]]}, "run_times": ["r²SCAN+rVV10 relaxation of a strained layer in VASP, 2 runs (4 to 32 atoms): 65 to 1,020 s each on 16 vCPUs (AMD EPYC, Intel Xeon).", "r²SCAN and HSE06 levels of a strained layer in VASP, 2 runs (4 to 32 atoms): 246 to 1,701 s each on 16 vCPUs (AMD EPYC, Intel Xeon).", "r²SCAN levels of a strained layer, without and with spin–orbit coupling, in VASP, 2 runs (4 to 32 atoms): 62 to 681 s each on 16 vCPUs (AMD EPYC, Intel Xeon).", "r²SCAN relaxation of the superlattice in VASP (128 atoms): 3,006 s on 60 vCPUs (AMD EPYC)."]}